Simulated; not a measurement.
{"material": "amorphous Sr₀.₇Mg₀.₃O₁ on GaN", "family": "amorphous insulators on GaN and silicon carbide", "design": {"channel": "GaN", "host": "Sr", "guest": "Mg", "share": 0.3, "nitrogen": 0}, "what": "one cell of amorphous Sr₀.₇Mg₀.₃O₁", "formula": "Mg16Sr38O54", "method": "Quenched from the melt with the learned potential PET-MAD, which also gave the vibrations, and relaxed with its cell in r²SCAN (our DFT code). The gap with vibrations is from one snapshot, so its difference from the gap at rest is noisy. A gap is at Γ. It passes over one filled level for every 20 anions, and up to as many empty ones that are spread over fewer than ten atoms. Our DFT code is version 0.2.0, and VASP is version 6.6.1, in our patched build r10. PET-MAD gives forces in two ways, as the gradient of its energy and by a quicker direct prediction, which needn't agree with it. This cell was quenched with the gradient, and the glasses in the method's own check against measurements with the direct forces. The optical permittivity is from r²SCAN in VASP.", "check_against_measurements": {"summary": "Barriers for holes were compared with 18 photoemission values from three groups, mostly of simple oxides on GaN. A change of insulator within one group's values was 0.63 eV off, against 1.03 eV for predicting no change, but among the metal oxides alone it was hardly better than predicting no change. Barriers for electrons failed the same check (1.6 eV off, no better than no change), and oxynitrides, the interface's own dipole and the other properties are unchecked.", "properties": {"barrier for holes": {"bar": "missed, with an error in a change of 0.63 eV, where 0.5 was allowed and predicting no change gives 1.03", "least_change_taken_as_resolved": "0.65 eV"}}, "failed": {"barrier for electrons": "an error in a change of 1.63 eV, against a bar of 0.50 and 1.60 for predicting no change"}}, "known_limit": "Against 12 measured cases on GaN and SiC, ten of this method's conduction edges were within about 0.8 eV, as often high as low. MgO's was about 3 eV too low, and that of an oxide of Al and Ti 1.5 eV too high. So a change in the barrier for electrons between insulators was no better than predicting none.", "caveats": ["By our own rule, a cell is partly crystallised if its cations' strongest Bragg peak is over half a perfect crystal's. Glassy ones have 0.15 to 0.4 of it, and some lie between.", "The hybrid's gaps of these glasses can miss those of real films by about 2 eV either way. Silica's is 9.9 eV against a measured 8.9 (Afanas'ev and Stesmans, 2000), and MgO's barriers on GaN are 2.3 eV for holes and 0.1 for electrons, against a measured 1.2 and 2.8 (Supardan and colleagues, 2019)."], "quench_ps": 13.8, "partly_crystallised": false, "density_g_cm3": 3.996, "optical_permittivity_zz": 3.223, "gap_ev": {"r2scan": 2.866, "hse06": 3.777, "dielectric_dependent_pbe0": 5.013, "dielectric_dependent_pbe0_with_vibrations": 4.774}, "cations": {"Mg": {"anions_around": 4.062, "median_bond_angstrom": 1.975}, "Sr": {"anions_around": 5.026, "median_bond_angstrom": 2.506}}, "largest_force_left_ev_angstrom": 0.033, "structure_from_learned_potential": {"lattice_angstrom": [[12.419, 0.0, 0.0], [0.0, 12.419, 0.0], [0.0, 0.0, 12.419]], "sites_fractional": [["Sr", 0.2192, 0.5629, 0.9186], ["O", 0.3065, 0.2196, 0.4233], ["O", 0.6942, 0.4333, 0.364], ["Sr", 0.6661, 0.0311, 0.3424], ["Mg", 0.2416, 0.5913, 0.1846], ["Sr", 0.9488, 0.2618, 0.9945], ["O", 0.9607, 0.2495, 0.4205], ["Sr", 0.4297, 0.8057, 0.675], ["Mg", 0.223, 0.1967, 0.5568], ["Sr", 0.1845, 0.0794, 0.1102], ["Mg", 0.0226, 0.3309, 0.5387], ["O", 0.9621, 0.7447, 0.2608], ["Sr", 0.4211, 0.177, 0.2622], ["Mg", 0.4425, 0.9716, 0.1268], ["Mg", 0.2015, 0.719, 0.745], ["Mg", 0.3613, 0.1604, 0.9677], ["Sr", 0.6491, 0.29, 0.8865], ["Sr", 0.6541, 0.7806, 0.4985], ["Sr", 0.356, 0.002, 0.4357], ["O", 0.0093, 0.9174, 0.626], ["Sr", 0.9585, 0.8202, 0.4376], ["O", 0.7358, 0.2026, 0.2937], ["O", 0.3423, 0.4437, 0.795], ["Sr", 0.1883, 0.3058, 0.797], ["O", 0.3269, 0.2276, 0.1053], ["O", 0.784, 0.8927, 0.894], ["Mg", 0.5449, 0.4785, 0.3725], ["O", 0.5745, 0.2968, 0.6957], ["O", 0.3884, 0.0083, 0.9817], ["O", 0.4406, 0.8221, 0.4683], ["O", 0.4571, 0.2637, 0.9073], ["O", 0.2436, 0.8734, 0.7237], ["Sr", 0.7736, 0.6129, 0.3278], ["O", 0.9345, 0.123, 0.8627], ["Sr", 0.0821, 0.0545, 0.7689], ["O", 0.0552, 0.2356, 0.1545], ["Sr", 0.8346, 0.8756, 0.1892], ["O", 0.6623, 0.3148, 0.093], ["O", 0.1309, 0.6637, 0.0978], ["Mg", 0.2963, 0.7408, 0.4433], ["O", 0.1255, 0.5791, 0.7206], ["Sr", 0.4905, 0.563, 0.793], ["O", 0.8877, 0.9816, 0.3616], ["Sr", 0.9678, 0.5421, 0.8582], ["Sr", 0.1909, 0.3598, 0.0888], ["Sr", 0.3463, 0.0581, 0.7382], ["O", 0.1263, 0.4354, 0.4899], ["Sr", 0.0075, 0.39, 0.2902], ["O", 0.5075, 0.8323, 0.0896], ["Mg", 0.0488, 0.7677, 0.0099], ["O", 0.0886, 0.4, 0.9295], ["O", 0.3341, 0.5222, 0.074], ["Mg", 0.8216, 0.039, 0.9414], ["O", 0.8867, 0.5082, 0.1972], ["O", 0.827, 0.0626, 0.1013], ["Sr", 0.5769, 0.9595, 0.9253], ["O", 0.8991, 0.4172, 0.5992], ["Sr", 0.7432, 0.7117, 0.9219], ["O", 0.6921, 0.826, 0.3155], ["O", 0.3246, 0.9872, 0.2363], ["O", 0.6013, 0.5651, 0.9592], ["O", 0.353, 0.6999, 0.8539], ["Mg", 0.6841, 0.1444, 0.1032], ["O", 0.1151, 0.9037, 0.0628], ["O", 0.515, 0.9655, 0.7409], ["O", 0.222, 0.1337, 0.8833], ["Sr", 0.4721, 0.2757, 0.5215], ["O", 0.5614, 0.0679, 0.175], ["Sr", 0.9526, 0.078, 0.5226], ["Sr", 0.4984, 0.7733, 0.2831], ["Sr", 0.0092, 0.5745, 0.5656], ["Sr", 0.4532, 0.6681, 0.0272], ["O", 0.5696, 0.6561, 0.6413], ["O", 0.6834, 0.1169, 0.9374], ["Mg", 0.654, 0.3268, 0.252], ["Sr", 0.6265, 0.1, 0.6565], ["O", 0.1669, 0.8308, 0.4477], ["Mg", 0.4314, 0.3148, 0.7649], ["O", 0.8318, 0.387, 0.8932], ["Mg", 0.1629, 0.9045, 0.5876], ["O", 0.8348, 0.6736, 0.5043], ["O", 0.4341, 0.4677, 0.4899], ["O", 0.0962, 0.7529, 0.8629], ["Mg", 0.4698, 0.6192, 0.5208], ["Sr", 0.1646, 0.8224, 0.2389], ["O", 0.3318, 0.2473, 0.6633], ["Sr", 0.7475, 0.5549, 0.6328], ["O", 0.2266, 0.0449, 0.5799], ["O", 0.3221, 0.6635, 0.5805], ["Sr", 0.9264, 0.82, 0.771], ["O", 0.9081, 0.6794, 0.0178], ["O", 0.1671, 0.4684, 0.2395], ["Sr", 0.8833, 0.2675, 0.7345], ["O", 0.4943, 0.3617, 0.2749], ["Sr", 0.9154, 0.1388, 0.2554], ["Sr", 0.7625, 0.4767, 0.051], ["Sr", 0.2687, 0.4875, 0.6191], ["O", 0.5727, 0.631, 0.3957], ["Sr", 0.2591, 0.871, 0.9274], ["Sr", 0.4659, 0.3772, 0.0724], ["Mg", 0.9799, 0.6282, 0.1552], ["O", 0.3078, 0.6909, 0.2892], ["O", 0.8366, 0.6506, 0.7661], ["O", 0.8006, 0.154, 0.605], ["Sr", 0.286, 0.406, 0.3683], ["O", 0.0778, 0.2262, 0.645], ["O", 0.5377, 0.0956, 0.4762], ["Sr", 0.7784, 0.2936, 0.4679]]}, "structure_after_r2scan": {"lattice_angstrom": [[11.946, -0.121, -0.002], [-0.121, 12.717, -0.312], [-0.002, -0.312, 12.542]], "sites_fractional": [["Sr", 0.2171, 0.5574, 0.9168], ["O", 0.3055, 0.2191, 0.4272], ["O", 0.7098, 0.4327, 0.3715], ["Sr", 0.6729, 0.0293, 0.3432], ["Mg", 0.2397, 0.5906, 0.1849], ["Sr", 0.9341, 0.2796, 0.0006], ["O", 0.9651, 0.2521, 0.4207], ["Sr", 0.4254, 0.803, 0.6681], ["Mg", 0.2246, 0.1958, 0.5612], ["Sr", 0.1761, 0.0802, 0.1132], ["Mg", 0.0264, 0.3351, 0.5419], ["O", 0.964, 0.7394, 0.2614], ["Sr", 0.4216, 0.1778, 0.2626], ["Mg", 0.4434, 0.9666, 0.1314], ["Mg", 0.1969, 0.7209, 0.7541], ["Mg", 0.3624, 0.1521, 0.9701], ["Sr", 0.6524, 0.2708, 0.8956], ["Sr", 0.6542, 0.7801, 0.5054], ["Sr", 0.351, 0.9999, 0.4316], ["O", 0.9973, 0.9198, 0.622], ["Sr", 0.9535, 0.8244, 0.4351], ["O", 0.736, 0.2029, 0.2849], ["O", 0.3529, 0.4432, 0.7936], ["Sr", 0.1988, 0.2948, 0.807], ["O", 0.3244, 0.226, 0.106], ["O", 0.7889, 0.8959, 0.8877], ["Mg", 0.5538, 0.4731, 0.3757], ["O", 0.591, 0.2857, 0.6992], ["O", 0.3903, 0.0051, 0.9897], ["O", 0.4439, 0.8286, 0.4663], ["O", 0.449, 0.2605, 0.9055], ["O", 0.2394, 0.8702, 0.7176], ["Sr", 0.7807, 0.6163, 0.3285], ["O", 0.9195, 0.1408, 0.8674], ["Sr", 0.0596, 0.0604, 0.7654], ["O", 0.0503, 0.2445, 0.1535], ["Sr", 0.8462, 0.8756, 0.1899], ["O", 0.6713, 0.321, 0.0913], ["O", 0.1339, 0.6624, 0.0901], ["Mg", 0.2977, 0.7424, 0.4361], ["O", 0.1246, 0.581, 0.7232], ["Sr", 0.498, 0.5725, 0.7974], ["O", 0.9059, 0.9858, 0.3526], ["Sr", 0.9573, 0.5392, 0.8472], ["Sr", 0.1898, 0.3617, 0.0894], ["Sr", 0.345, 0.056, 0.7309], ["O", 0.1306, 0.4371, 0.4902], ["Sr", 0.9987, 0.3946, 0.2939], ["O", 0.5182, 0.8327, 0.0955], ["Mg", 0.0424, 0.7638, 0.0086], ["O", 0.0878, 0.4001, 0.9269], ["O", 0.3322, 0.5179, 0.0722], ["Mg", 0.8231, 0.0392, 0.9489], ["O", 0.8855, 0.5071, 0.1916], ["O", 0.8296, 0.0511, 0.108], ["Sr", 0.5767, 0.9521, 0.9205], ["O", 0.9, 0.4206, 0.6027], ["Sr", 0.7378, 0.7213, 0.9305], ["O", 0.706, 0.8254, 0.3292], ["O", 0.3152, 0.9905, 0.2353], ["O", 0.5937, 0.5831, 0.9689], ["O", 0.3458, 0.7028, 0.8482], ["Mg", 0.6865, 0.1358, 0.1171], ["O", 0.1039, 0.9016, 0.0678], ["O", 0.5176, 0.9631, 0.7354], ["O", 0.2196, 0.116, 0.8795], ["Sr", 0.4773, 0.2725, 0.5257], ["O", 0.5609, 0.0633, 0.1881], ["Sr", 0.9739, 0.0825, 0.5138], ["Sr", 0.5094, 0.7703, 0.284], ["Sr", 0.0183, 0.5778, 0.5609], ["Sr", 0.4349, 0.678, 0.0315], ["O", 0.5655, 0.6571, 0.6386], ["O", 0.6764, 0.1078, 0.9565], ["Mg", 0.6672, 0.3325, 0.2485], ["Sr", 0.6323, 0.0942, 0.6492], ["O", 0.168, 0.8344, 0.4447], ["Mg", 0.4432, 0.3149, 0.7659], ["O", 0.8237, 0.3925, 0.8896], ["Mg", 0.157, 0.903, 0.5874], ["O", 0.8414, 0.6749, 0.5091], ["O", 0.443, 0.4588, 0.4939], ["O", 0.0826, 0.7617, 0.8604], ["Mg", 0.4688, 0.6108, 0.5173], ["Sr", 0.166, 0.8258, 0.2365], ["O", 0.3397, 0.24, 0.6668], ["Sr", 0.7434, 0.5524, 0.6218], ["O", 0.2133, 0.0463, 0.5777], ["O", 0.3176, 0.6575, 0.5612], ["Sr", 0.9164, 0.812, 0.7588], ["O", 0.8998, 0.6741, 0.0224], ["O", 0.1663, 0.4712, 0.2434], ["Sr", 0.8779, 0.2761, 0.7312], ["O", 0.4995, 0.3623, 0.2719], ["Sr", 0.9224, 0.141, 0.2546], ["Sr", 0.7557, 0.4907, 0.0441], ["Sr", 0.2725, 0.4885, 0.6237], ["O", 0.5741, 0.6265, 0.3938], ["Sr", 0.2444, 0.8873, 0.9207], ["Sr", 0.4665, 0.3778, 0.075], ["Mg", 0.9809, 0.6253, 0.152], ["O", 0.3128, 0.6986, 0.2797], ["O", 0.8193, 0.6459, 0.7711], ["O", 0.8115, 0.1494, 0.5962], ["Sr", 0.2867, 0.3999, 0.3684], ["O", 0.0799, 0.235, 0.6471], ["O", 0.541, 0.0966, 0.4747], ["Sr", 0.7774, 0.2858, 0.4692]]}, "run_times": ["r²SCAN and HSE06 on the channel's crystal in our DFT code (4 atoms): 11 s on 16 vCPUs (Intel Xeon).", "melt and quench of the insulator on the channel with PET-MAD, 10 runs (291 atoms): 641 to 1,839 s each on 16 vCPUs (AMD EPYC, Intel Xeon).", "r²SCAN relaxation of the stack in our DFT code, 10 runs (381 atoms): 611 to 1,734 s each on 16 vCPUs (AMD EPYC, Intel Xeon).", "melt, quench and vibrations of the glass with PET-MAD, on its energy's gradient, 6 runs (108 atoms): 2,954 to 4,296 s each on 4 vCPUs (AMD EPYC).", "r²SCAN relaxation of the glass in our DFT code, 6 runs (108 atoms): 117 to 418 s each on 16 vCPUs (AMD EPYC, Intel Xeon).", "levels of the glass in our DFT code, once with HSE06 and twice with dielectric-dependent PBE0, 6 runs (108 atoms): 288 to 993 s each on 16 vCPUs (AMD EPYC, Intel Xeon)."]}